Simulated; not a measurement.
{"formula": "Cs2Au2Se3", "space_group": "C2/c", "property": "relaxed structure and formation energy", "method": {"name": "r²SCAN+rVV10", "program": "our DFT code", "known_error": "On compounds with a large volume per atom in our tests, it missed measured formation enthalpies by 0.06 eV per atom and volumes by 1.7% on average. Its competing phases and elements may have used any of our builds. Put on one zero, their energies agreed within 0.13 meV per atom in nine of ten, but about one magnetic run in fifty ended in another state."}, "notes": ["A learned potential took the relaxation's first steps, and DFT finished it. No distortion of lower symmetry was looked for, except any that an order of spins or orbitals brings, so the crystal may be unstable against one.", "The values with spin–orbit coupling rest on a further run, with no atom moved. All the others leave it out. In our tests on six compounds, our DFT code and VASP differed by 0.01 eV per atom on average in the coupling's effect on the formation energy.", "The hull is built from a list of measured and predicted phases of these elements, in the same method. Most of those were relaxed by a learned potential and then loosely by DFT, which in a few left the potential's cell as it was.", "In our tests the cohesive energies of 22 transition metals missed by 0.4 eV per atom on average, and a compound carries its elements' errors in proportion.", "A label such as Se1 counts that element's sites, in the structure's order.", "The formation energy is relative to bcc Cs, fcc Au and trigonal Se.", "Our list of phases has no other structure of this formula, so none was compared.", "The gap in r²SCAN+rVV10 is typically 20 to 30% too narrow, by our tests."], "values": {"formation_energy_eV_per_atom": -0.766, "energy_above_hull_meV_per_atom": 10, "cohesive_energy_eV_per_atom": 3.24, "band_gap_eV": 1.6, "gap_is_direct": true, "least_direct_gap_eV": 1.6, "density_g_per_cm3": 6.44, "volume_Å3_per_atom": 33.02, "magnetic_order": "none", "formation_energy_with_spin_orbit_eV_per_atom": -0.755, "band_gap_with_spin_orbit_eV": 1.57, "least_direct_gap_with_spin_orbit_eV": 1.57, "dimensions_of_bonding": 3, "is_polar": false, "nearest_neighbours_Å": {"Au–Se": 2.42, "Cs–Se": 3.61}, "neighbours": {"Cs": "7 Se at 3.61 to 4.02 Å and 4 Au (1 at 3.72, 2 at 3.77 and 1 at 3.88 Å)", "Au": "3 Se (1 at 2.42, 1 at 2.43 and 1 at 3.28 Å, the nearest two 175° apart) and 1 Au at 3.24 Å [AuSe₃, flat, with angles of 88, 97 and 175°; 1 more Se at 3.70 Å]", "Se1": "2 Au at 2.42 Å (84° apart) and 4 Cs (2 at 3.61 and 2 at 3.84 Å)", "Se2": "2 Au at 2.43 and 3.28 Å, 1 Se at 2.45 Å and 5 Cs at 3.63 to 4.02 Å"}, "lowest_mixture_of_other_formulas": [{"formula": "CsAuSe2", "space_group": "P4/mbm", "share_of_atoms": 0.571, "formation_energy_eV_per_atom": -0.714, "structure_is_by_analogy": true}, {"formula": "CsAuSe", "space_group": "Cmcm", "share_of_atoms": 0.429, "formation_energy_eV_per_atom": -0.857, "structure_is_from": "the Materials Project"}], "energy_above_that_mixture_meV_per_atom": 10}, "measured": ["Measured at an unlisted temperature: a = 9.769 Å, b = 13.440 Å, c = 7.178 Å and β = 90.69° (Klepp and Weithaler, European Journal of Solid State and Inorganic Chemistry, 1998; COD 4027824). The relaxed volume is 1.9% smaller. In the measured cell, the relaxed fractional coordinates put every atom within 0.12 Å of its measured place.", "Measured: volume 33.66 Å³/atom (diffraction)."], "structure": {"cell": {"a": 9.66, "b": 13.333, "c": 7.178, "beta": 89.56}, "sites": [["Cs", "8f", 0.2282, 0.3929, 0.1353], ["Au", "8f", 0.0664, 0.2021, 0.4566], ["Se", "4e", 0, 0.0675, 0.25], ["Se", "8f", 0.1107, 0.3413, 0.6654]], "relaxed_in": "r²SCAN+rVV10", "before_relaxation": {"source": "a measured one from the Crystallography Open Database", "space_group": "C2/c", "cell": {"a": 9.769, "b": 13.44, "c": 7.178, "beta": 90.69}, "sites": [["Cs", "8f", 0.2355, 0.395, 0.1384], ["Au", "8f", 0.0639, 0.2092, 0.4563], ["Se", "4e", 0, 0.076, 0.25], ["Se", "8f", 0.1083, 0.3443, 0.6681]]}}, "notes_on_the_results": {"notes": ["Through its 3 Se, Au shares an edge with 1 Au, and a corner with 1 Au (Au–Se–Au 84°). That count leaves out Cs.", "No moments survive from a start with parallel spins.", "The band gap is direct, at a point near k = (0.52, 0.02, −0.47). Here k is in the reciprocal axes of the conventional cell."]}, "run_times": {"relaxation_and_ground_state": ["Our DFT code, r²SCAN+rVV10 single point, 2 runs (14 atoms): 16 s (3×3×3 k-mesh, spin-polarised) and 17 s (90 k-points) on 16 vCPUs (AMD EPYC).", "Our DFT code, r²SCAN+rVV10 single point (14 atoms, 16 k-points): 17 s on 4 vCPUs (AMD EPYC).", "Our DFT code, r²SCAN+rVV10 relaxation (14 atoms, 3×3×3 k-mesh, 6 steps): 16 s on 16 vCPUs (AMD EPYC).", "Our DFT code, r²SCAN+rVV10 single point with band energies, 3 runs (14 atoms, 24 k-points): from 15 s (bands at 44 k-points) to 23 s (bands at 76 k-points) on 16 vCPUs (AMD EPYC), summing to 57 s.", "Our DFT code, r²SCAN+rVV10+SOC single point with band energies (14 atoms, 16 k-points, bands at 12 k-points): 29 s on 16 vCPUs (AMD EPYC).", "Together these used 37 vCPU-minutes."]}}